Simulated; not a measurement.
{"formula": "GaSi2HS", "space_group": "R3m", "property": "orbital make-up of the electronic states", "method": {"name": "r²SCAN+rVV10, with Löwdin's projections of the states", "program": "our DFT code", "known_error": "In our tests on 61 crystals, our DFT code and VASP agreed within 0.05 eV on a centre and 1 point on a share nine times in ten, but another choice of orbitals often changes a share by 10 to 60% of itself, and typically moves a centre by 0.1 eV, or by 0.3 for an early metal's d and 0.7 for a metal's p."}, "notes": ["Our DFT code projects the states on free atoms' orbitals, made orthogonal by Löwdin's method, and our own script averages over energy, so counts and shares are approximate.", "A shell's centre is the mean energy of the middle 80% of its filled states, over all its element's atoms, and its marks are the means around their 10% and 90% points. Its count includes its share of the bonds, so a formally empty shell has one too.", "The shares of the highest filled and the lowest empty state are means over any states that are degenerate with them. Those within 0.3 eV can differ, since a flatter band nearby can outweigh that state.", "The rest of the states lies in shells that aren't named, such as most elements' outer s, or in no orbital, as between the atoms.", "The remaining notes are on the crystal's structure and ground state.", "The gap in r²SCAN+rVV10 is typically 20 to 30% too narrow, by our tests."], "structure": {"cell": {"a": 3.746, "c": 23.889}, "sites": [["Ga", "3a", 0, 0, 0], ["Si", "3a", 0, 0, 0.0998], ["Si", "3a", 0, 0, 0.7998], ["H", "3a", 0, 0, 0.8623], ["S", "3a", 0, 0, 0.2916]], "relaxed_in": "r²SCAN+rVV10", "starting_structure": "a calculated one from the Alexandria database"}, "values": {"filled_shells": {"Ga 4s": {"electrons_per_atom": 1.1, "centre_eV": -7.25, "lower_mark_eV": -13.1, "upper_mark_eV": -3.5}, "Ga 4p": {"electrons_per_atom": 1.7, "centre_eV": null, "lower_mark_eV": null, "upper_mark_eV": -2.1}, "Si 3p": {"electrons_per_atom": 2.8, "centre_eV": -3.29, "lower_mark_eV": -7.8, "upper_mark_eV": -1.1}, "H 1s": {"electrons_per_atom": 1.1, "centre_eV": -4.84, "lower_mark_eV": -8.7, "upper_mark_eV": -2.0}, "S 3p": {"electrons_per_atom": 4.5, "centre_eV": -3.56, "lower_mark_eV": -6.6, "upper_mark_eV": -1.6}}, "shares_within_0.3_eV_of_the_valence_band_top_percent": {"Si 3p": 95, "S 3p": 1, "Ga 4p": 1, "the rest": 3}, "shares_within_0.3_eV_of_the_conduction_band_bottom_percent": {"Ga 4s": 39, "Ga 4p": 18, "S 3p": 9, "Si 3p": 9, "H 1s": 4, "the rest": 22}, "shares_of_the_highest_filled_state_percent": {"Si 3p": 96, "S 3p": 1, "Ga 4p": 1, "the rest": 3}, "shares_of_the_lowest_empty_state_percent": {"Ga 4s": 41, "Ga 4p": 19, "Si 3p": 8, "S 3p": 5, "H 1s": 4, "the rest": 23}}, "ground_state": {"method": "r²SCAN+rVV10", "program": "our DFT code", "energy_above_hull_meV_per_atom": 49, "magnetic_order": "none"}, "notes_on_the_results": {"notes": ["Part of Ga 4p lies far down, among the s bands, which pull its lower mark down to −13.5 eV, and can pull its centre too, which comes out at −5.67 eV, so neither is given as a value.", "Energies are from the valence-band top, and states are counted down to −12 eV, or −17 for Ga 4s, Ga 4p, Si 3p and S 3p. A shell may have gaps between its marks, so its centre is a mean and needn't be a level. Weight in a distant band can pull a mark far out, and the centre too."]}, "run_times": {"this_property": ["Our DFT code, r²SCAN+rVV10 single point with density of states (5 atoms, 8×8×8 k-mesh, 17×17×17 k-mesh for the density of states): 15 s on 16 vCPUs (Intel Xeon)."]}}